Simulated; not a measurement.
{"formula": "Hf8Pd3Zn", "space_group": "P4/mmm", "property": "orbital make-up of the electronic states", "method": {"name": "r²SCAN, with Löwdin's projections of the states", "program": "our DFT code", "known_error": "In our tests on 61 crystals, our DFT code and VASP agreed within 0.05 eV on a centre and 1 point on a share nine times in ten, but another choice of orbitals often changes a share by 10 to 60% of itself, and typically moves a centre by 0.1 eV, or by 0.3 for an early metal's d and 0.7 for a metal's p."}, "notes": ["Our DFT code projects the states on free atoms' orbitals, made orthogonal by Löwdin's method, and our own script averages over energy, so counts and shares are approximate.", "A shell's centre is the mean energy of the middle 80% of its filled states, over all its element's atoms, and its marks are the means around their 10% and 90% points. Its count includes its share of the bonds, so a formally empty shell has one too.", "In our tests against measurement (in arXiv:1505.05245 and arXiv:2007.11150), r²SCAN put the d states of Zn and Cd 1.6 to 3.2 eV too high.", "Energies are from the Fermi level, and states are counted down to −12 eV, or −17 for Hf 5d and Zn 3d. A shell may have gaps between its marks, so its centre is a mean and needn't be a level. Weight in a distant band can pull a mark far out, and the centre too.", "Densities of states are of both spins, and are converged to about 5%, except beside narrow peaks and in dips. Those at the Fermi level are averaged over about 0.1 eV, so beside a steep edge they take in its tail.", "The rest of the states lies in shells that aren't named, such as most elements' outer s, or in no orbital, as between the atoms. Most metals' empty p shells aren't projected on, so their neighbours' counts and shares take in part of that weight.", "These states are calculated without spin–orbit coupling, which would split Hf 5d."], "structure": {"cell": {"a": 3.255, "c": 21.892}, "sites": [["Hf", "2g", 0, 0, 0.1701], ["Hf", "2g", 0, 0, 0.3281], ["Hf", "2h", 0.5, 0.5, 0.0787], ["Hf", "2h", 0.5, 0.5, 0.4201], ["Pd", "1a", 0, 0, 0], ["Pd", "2h", 0.5, 0.5, 0.2494], ["Zn", "1b", 0, 0, 0.5]], "relaxed_in": "r²SCAN", "starting_structure": "a guess, made by putting other elements into another crystal's structure, and relaxing or resizing it with learned potentials"}, "values": {"filled_shells": {"Hf 5d": {"electrons_per_atom": 3.1, "centre_eV": -1.86, "lower_mark_eV": -4.5, "upper_mark_eV": -0.5}, "Pd 4d": {"electrons_per_atom": 9.2, "centre_eV": -3.93, "lower_mark_eV": -4.9, "upper_mark_eV": -2.3}, "Zn 3d": {"electrons_per_atom": 9.9, "centre_eV": -7.4, "lower_mark_eV": -7.6, "upper_mark_eV": -7.2}}, "states_at_the_fermi_level_per_eV_per_atom": 0.55, "mean_states_per_eV_per_atom_in_ranges_from_the_fermi_level": {"−1.5 to 0 eV": 0.93, "−0.3 to 0 eV": 0.57, "0 to 0.3 eV": 0.69, "0 to 1.5 eV": 0.69}, "shares_at_the_fermi_level_percent": {"Hf 5d": 67, "Pd 4d": 10, "the rest": 23}, "states_at_the_fermi_level_per_eV_per_atom_of_its_element": {"Hf 5d": 0.56, "Pd 4d": 0.22, "Zn 3d": 0.01}}, "ground_state": {"method": "r²SCAN", "program": "our DFT code", "energy_above_hull_meV_per_atom": 0, "magnetic_order": "none"}, "notes_on_the_results": {"notes": ["Within 1.5 eV of the Fermi level the density of states, per eV and atom and averaged over about 0.1 eV, is highest (1.67) at −0.90 eV. It stays above half of that from −1.23 to −0.63 eV. Within 1.5 eV of the Fermi level it is lowest (0.36) at +0.60 eV."]}, "run_times": {"this_property": ["Our DFT code, r²SCAN single point with density of states (12 atoms, 363 k-points, 1,200-point k-mesh for the density of states): 40 s on 16 vCPUs (AMD EPYC)."]}}